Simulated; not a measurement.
{"formula": "Ca3O2(AsO4)", "space_group": "Cmc2_1", "property": "refractive index and optical absorption", "method": {"name": "r²SCAN by independent particles, moved to HSE06's gap, without excitons, local fields, phonons or spin–orbit coupling", "program": "dft", "known_error": "We have no test on magnets, and in our tests on 54 other crystals with direct gaps over 1.2 eV, it missed the refractive index measured below the gap by 3% on average."}, "notes": ["The onsets share the error of HSE06's gap. We have no test on such magnets, and in our tests on 44 magnetic insulators of 3d metals HSE06 missed the measured gap by 0.7 eV on average.", "The remaining notes are on the crystal's structure and ground state.", "Where the moments lie on non-metals, the gap in r²SCAN can be far narrower than a hybrid functional's.", "r²SCAN can choose the wrong magnetic order, or give one to a crystal that really has none."], "caution": "Some of these results are doubtful; see the notes after them.", "values": {"refractive_index_at_long_wavelengths": 1.94, "electronic_permittivity": 3.75, "refractive_index_at_589_nm": 2.26, "refractive_index_at_589_nm_by_polarisation": {"along a": 1.75, "along b": 1.73, "along c": 3.05}, "birefringence_at_long_wavelengths": 0.609, "birefringence_at_589_nm": 1.32, "abbe_number": null, "onset_of_direct_absorption_at_1_per_μm_eV": 2.48, "onset_above_band_gap_eV": 0.02, "onset_of_direct_absorption_at_10_per_μm_eV": 2.51, "direct_absorption_at_589_nm_per_μm": 0, "efficiency_of_an_ideal_solar_cell_0.5_μm_thick_by_direct_absorption_percent": 12.7}, "structure": {"cell": {"a": 9.327, "b": 11.741, "c": 5.156}, "sites": [["Ca", "4a", 0, 0.1008, 0], ["Ca", "8b", 0.195, 0.3931, 0.0358], ["As", "4a", 0, 0.3054, 0.5805], ["O", "4a", 0, 0.2943, 0.2533], ["O", "4a", 0, 0.4415, 0.692], ["O", "8b", 0.1449, 0.2423, 0.7167], ["O", "8b", 0.1625, 0.0104, 0.2698]], "relaxed_in": "r²SCAN", "starting_structure": "a calculated one from the Alexandria database"}, "ground_state": {"method": "r²SCAN", "program": "dft", "energy_above_hull_meV_per_atom": 72, "magnetic_order": "antiferromagnetic"}, "notes_on_the_results": {"notes": ["Every transition is moved up by 1.06 eV, which makes the least direct gap 2.46 eV, as in HSE06. That is also its band gap.", "The transition across r²SCAN's least direct gap is forbidden or nearly so: its Kane energy 2|p|²/m is under 0.01 eV. The first transition at that point whose mean Kane energy is 1 eV or more lies 0.08 eV higher. But absorption is strong just above that gap, so the transition across the least direct gap doesn't describe the edge.", "Some polarisation reaches 1 per μm at 2.47 eV, and each has done so by 3.86 eV. But they don't all reach it at once until 4.67 eV. By axis, it is first reached at 2.85 eV along a, 3.76 eV along b and 2.47 eV along c.", "Up to 9 eV, the mean ε₂, smoothed by 0.1 eV, has peaks of 7.0 at 2.6 eV and 3.2 at 8.7 eV.", "The mean index rises by 1.7049 from 656 to 486 nm, for an Abbe number of 0.7, which doesn't count, since the crystal absorbs at or near those wavelengths.", "Sunlight (AM1.5G) offers 6.7 mA/cm² above the band gap of 2.46 eV, of which a film 500 nm thick on a mirror, with no reflection at its front, absorbs 6.4. With only the radiative loss of a perfect absorber with that gap, a film's efficiency would be 12.7%.", "In a magnet one shift for all transitions is crude, and those within an ion's own shell, which colour many such crystals, are missing. Its magnetic order, with its orbitals, has less symmetry than the given structure, and so adds to any difference between polarisations. Domains, or warmth, would average that part out. Local fields, which are strong in a molecule or a molecular ion, would lower the index most along its bonds, and can halve the birefringence.", "The order of its spins splits polarisations that the given structure makes alike, so the spread of the onsets is unsure, and the birefringence may owe something to that order.", "The remaining notes are on the crystal's structure and ground state.", "In its magnetic order, a distortion strains the crystal by up to 0.4% and shifts atoms by up to 0.06 Å, which is averaged out in the structure that is given."]}, "run_times": {"this_property": ["HSE06 single point with band energies (40 atoms, 16 k-points, bands at 3 k-points, spin-polarised): 80 s on 32 vCPUs (AMD EPYC).", "r²SCAN single point with independent-particle optics (40 atoms, 72 k-points, 36-point k-mesh for the optics, 342 bands, k·p interpolation between the k-points, spin-polarised): 2.9 min on 16 vCPUs (AMD EPYC).", "r²SCAN single point with independent-particle optics (40 atoms, 72 k-points, 1 k-point for the optics, 111 empty bands, spin-polarised): 1.8 min on 16 vCPUs (AMD EPYC).", "Together these used 2.0 vCPU-hours."]}}